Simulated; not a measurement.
{"formula": "CrV(P2O7)2", "space_group": "P1", "property": "band gap and magnetic moments under pressure", "method": {"name": "r²SCAN+U (U = 1 eV on Cr and 1 eV on V), from cells of slightly less and more volume with the shape and atoms relaxed, at 0 K", "program": "dft", "known_error": "In our tests of r²SCAN on nine mostly stiff crystals without moments, the gap's dE/d ln V was on average 1.0 eV from the measured one and its dE/dP 7 meV per GPa, though a soft crystal's error per GPa can be many times that, and those tests say nothing of a magnet's slopes."}, "notes": ["The remaining notes are on the crystal's structure and ground state.", "In our tests on oxides, the gap in r²SCAN with a U missed measured ones by 0.5 eV on average, and was about as often too wide as too narrow.", "r²SCAN+U can choose the wrong magnetic order, or give one to a crystal that really has none."], "caution": "Some of these results are doubtful; see the notes after them.", "structure": {"cell": {"a": 4.787, "b": 6.928, "c": 7.894, "alpha": 89.52, "beta": 89.23, "gamma": 74.33}, "sites": [["Cr", "1a", -0.0024, 0.0011, -0.0006], ["V", "1a", 0.4315, 0.5405, 0.499], ["P", "1a", 0.4549, 0.1591, 0.7631], ["P", "1a", 0.6053, 0.7672, 0.1798], ["P", "1a", 0.8252, 0.7747, 0.6876], ["P", "1a", 0.9846, 0.3787, 0.2605], ["O", "1a", 0.0726, 0.7141, 0.5577], ["O", "1a", 0.08, 0.1901, 0.1628], ["O", "1a", 0.1806, 0.1029, 0.8035], ["O", "1a", 0.2467, 0.4441, 0.3223], ["O", "1a", 0.3647, 0.8072, 0.0554], ["O", "1a", 0.3858, 0.3471, 0.6462], ["O", "1a", 0.4916, 0.7397, 0.3621], ["O", "1a", 0.6252, 0.6359, 0.6727], ["O", "1a", 0.6338, 0.1822, 0.9122], ["O", "1a", 0.6457, -0.0062, 0.6335], ["O", "1a", 0.783, 0.3733, 0.4145], ["O", "1a", 0.7905, 0.9099, 0.1873], ["O", "1a", 0.8054, 0.5463, 0.1368], ["O", "1a", 0.9288, 0.7804, 0.8645]], "relaxed_in": "r²SCAN+U (U = 1 eV on Cr and 1 eV on V)", "starting_structure": "a calculated one from the Materials Project"}, "values": {"gap_slope_with_pressure_meV_per_GPa": -13.9, "gap_slope_with_log_volume_eV": 0.86, "least_direct_gap_slope_with_log_volume_eV": 2.1, "log_moment_slope_with_log_volume": -0.01, "hydrostatic_bulk_modulus_GPa": 62.3}, "ground_state": {"method": "r²SCAN+U", "program": "dft", "energy_above_hull_meV_per_atom": 27, "band_gap_eV": 0.49, "magnetic_order": "ferromagnetic", "kind_of_order_is_decided_in_this_method": false}, "notes_on_the_results": {"notes": ["With 2% less and more volume (steps of 0.02 in ln V), and the shape and atoms relaxed, in the same magnetic order, the pressure changes by +1.22 and −1.27 GPa, which is a bulk modulus of 62.3 GPa. Each 1% of volume changes a by 0.29%, b by −0.01% and c by 0.54%, and the angles too.", "The r²SCAN+U gap changes by −15 meV when squeezed and by +19 meV when stretched, so dE/d ln V is 0.86 eV and dE/dP is −13.9 meV per GPa.", "The least direct gap changes by −40 meV when squeezed and by +44 meV when stretched, so its dE/d ln V is 2.10 eV and its dE/dP is −33.7 meV per GPa.", "The integral of the spin density's size, which is 0.16 μB per atom, changes by +0.02% when squeezed and by −0.02% when stretched, so d ln m/d ln V is −0.01. The net moment doesn't change.", "A slope of under 1 eV in the volume is within the method's error, so even its sign is unsure.", "The remaining notes are on the crystal's structure and ground state.", "The magnetic order is undecided, since the lowest states are too close to rank with confidence.", "The gap depends on the order: in r²SCAN+U and on the same k-points, another state, with opposed spins and no net moment, has a gap that is 0.06 eV wider."]}, "run_times": {"this_property": ["r²SCAN+U relaxation in a fixed cell, 11 runs (20 atoms, 160 k-points, spin-polarised): from 84 s (4 steps) to 2.8 min (8 steps) on 16 vCPUs (AMD EPYC), summing to 24 min.", "r²SCAN+U single point with band energies, 3 runs (20 atoms, 160 k-points, bands at 67 k-points, spin-polarised): 47 to 53 s each on 16 vCPUs (AMD EPYC), summing to 2.5 min.", "Together these used 7.1 vCPU-hours."]}}